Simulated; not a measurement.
{"series": "Monolayers with Al on the site of an anion", "what_changes": "the host", "about": "These values are gathered from the members' own records, and the series may have further members that aren't given here. A pair of members is compared in the methods that have both. The methods disagree on it if two put it in opposite orders, each by more than any stated margin, and it's otherwise too close to tell if one is within that margin. Signs are counted likewise. A percentage is null where the mean size is within the margin. Agreement between methods doesn't show that they're right.", "quantities": [{"quantity": "the neutral defect's formation energy, with every element from its own phase, in eV", "methods_and_checks": ["Plane-wave DFT, of single defects or pairs in free-standing monolayers, in cells of 72 to 252 sites at Γ, with no spin–orbit coupling. Each charge's lowest shape and spin was searched for, and charged cells are corrected to a lone defect. HSE06, r²SCAN+rVV10 and rev-vdW-DF2 are relaxed on their own lattices. The screened hybrid, whose exact exchange follows the sheet's screening, is a single point on HSE06's structure. X_Y is X on a site of Y, v a vacancy, ad an adatom and i an interstitial. The levels missed their lab check, by about 15% of the gap against 12 that were measured on substrates, and ordered those no better than chance. HSE06's type of doping was right in 24 of 26 cases. No formation energy was checked against a measurement."], "members": [{"member": "Al_S in MoS₂", "HSE06": 3.56, "r²SCAN+rVV10": 3.74, "rev-vdW-DF2": 3.62}, {"member": "Al_S in WS₂", "HSE06": 4.16, "r²SCAN+rVV10": 4.24, "rev-vdW-DF2": 4.08}, {"member": "Al_Se in WSe₂", "HSE06": 3.78, "r²SCAN+rVV10": 3.81, "rev-vdW-DF2": 3.61}, {"member": "Al_Se in MoSe₂", "HSE06": 3.3, "r²SCAN+rVV10": 3.44, "rev-vdW-DF2": 3.29}, {"member": "Al_Te in MoTe₂", "HSE06": 2.24, "r²SCAN+rVV10": 2.33, "rev-vdW-DF2": 2.12}, {"member": "Al_N in h-BN", "note": "At the charge 0 the same atoms were 0.2 eV lower as another defect, in HSE06, which isn't counted. The defect bends or strains the whole cell, so its energies depend on the cell's size, and a substrate would change them.", "HSE06": 9.24, "r²SCAN+rVV10": 9.36, "rev-vdW-DF2": 8.7}, {"member": "Al_Se in InSe", "HSE06": 3.43, "r²SCAN+rVV10": 3.54, "rev-vdW-DF2": 2.93}, {"member": "Al_S in HfS₂", "note": "A carrier spreads over the cell, so this value depends on the cell's size. In r²SCAN+rVV10 it moves by +0.22 eV from Γ to the zone's boundary.", "HSE06": 5.13, "r²SCAN+rVV10": 4.99, "rev-vdW-DF2": 4.18}, {"member": "Al_S in ZrS₂", "note": "The defect overlaps its images, so this value depends on the cell's size. In r²SCAN+rVV10 it moves by +0.20 eV from Γ to the zone's boundary. In r²SCAN+rVV10 and rev-vdW-DF2 a carrier spreads over the cell, unlike in HSE06.", "HSE06": 4.43, "r²SCAN+rVV10": 4.29, "rev-vdW-DF2": 3.54}, {"member": "Al_Se in HfSe₂", "note": "A carrier spreads over the cell, so this value depends on the cell's size. In r²SCAN+rVV10 it moves by +0.31 eV from Γ to the zone's boundary.", "HSE06": 4.73, "r²SCAN+rVV10": 4.57, "rev-vdW-DF2": 3.66}, {"member": "Al_Se in ZrSe₂", "note": "A carrier spreads over the cell, so this value depends on the cell's size. In r²SCAN+rVV10 it moves by +0.33 eV from Γ to the zone's boundary.", "HSE06": 4.02, "r²SCAN+rVV10": 3.87, "rev-vdW-DF2": 2.94}, {"member": "Al_Se in PtSe₂", "note": "The defect overlaps its images, so this value depends on the cell's size. In r²SCAN+rVV10 it moves by +0.18 eV from Γ to the zone's boundary.", "HSE06": 1.01, "r²SCAN+rVV10": 1.06, "rev-vdW-DF2": 0.78}, {"member": "Al_S in PtS₂", "note": "At the charge 0 the same atoms were 0.7 eV lower as another defect, in HSE06, which isn't counted.", "HSE06": 1.55, "r²SCAN+rVV10": 1.61, "rev-vdW-DF2": 1.34}, {"member": "Al_S in SnS₂", "note": "At the charge 0 the same atoms were 2.5 eV lower as another defect, in HSE06, which isn't counted.", "HSE06": 3.19, "r²SCAN+rVV10": 3.43}, {"member": "Al_Se in SnSe₂", "note": "The defect overlaps its images, so this value depends on the cell's size. In r²SCAN+rVV10 it moves by +0.18 eV from Γ to the zone's boundary. At the charge 0 the same atoms were 1.2 eV lower as another defect, in HSE06, which isn't counted. The defect bends or strains the whole cell, so its energies depend on the cell's size, and a substrate would change them.", "HSE06": 1.58, "r²SCAN+rVV10": 1.91, "rev-vdW-DF2": 0.96}, {"member": "Al_Se in PdSe₂", "HSE06": 0.9, "r²SCAN+rVV10": 0.86, "rev-vdW-DF2": 0.61}, {"member": "Al_S in GaS", "HSE06": 4.33, "r²SCAN+rVV10": 4.47, "rev-vdW-DF2": 3.92}], "agreement": {"margin": 0.1, "all methods": {"on_each_member's_sign": {"agree": 17, "disagree": 0}, "on_each_pair's_order": {"agree": 118, "disagree": 9, "too_close_to_tell": 9}}, "r²SCAN+rVV10 against HSE06": {"on_each_member's_sign": {"agree": 17, "disagree": 0}, "on_each_pair's_order": {"agree": 128, "disagree": 0, "too_close_to_tell": 8}, "mean_difference": 0.0553, "mean_absolute_difference_as_percent_of_the_mean_size": 3.6, "mean_absolute_difference_in_changes_between_members_as_percent_of_their_mean_size": 7.8}, "rev-vdW-DF2 against HSE06": {"on_each_member's_sign": {"agree": 16, "disagree": 0}, "on_each_pair's_order": {"agree": 103, "disagree": 8, "too_close_to_tell": 9}, "mean_difference": -0.444, "mean_absolute_difference_as_percent_of_the_mean_size": 12.6, "mean_absolute_difference_in_changes_between_members_as_percent_of_their_mean_size": 20.4}}}, {"quantity": "the (+1/0) level, in eV above the middle of each method's own gap", "methods_and_checks": ["Plane-wave DFT, of single defects or pairs in free-standing monolayers, in cells of 72 to 252 sites at Γ, with no spin–orbit coupling. Each charge's lowest shape and spin was searched for, and charged cells are corrected to a lone defect. HSE06, r²SCAN+rVV10 and rev-vdW-DF2 are relaxed on their own lattices. The screened hybrid, whose exact exchange follows the sheet's screening, is a single point on HSE06's structure. X_Y is X on a site of Y, v a vacancy, ad an adatom and i an interstitial. The levels missed their lab check, by about 15% of the gap against 12 that were measured on substrates, and ordered those no better than chance. HSE06's type of doping was right in 24 of 26 cases. No formation energy was checked against a measurement."], "members": [{"member": "Al_S in MoS₂", "note": "HSE06's gap is 2.22 eV.", "HSE06": -0.73, "screened hybrid": -0.65, "r²SCAN+rVV10": -0.66, "rev-vdW-DF2": -0.65}, {"member": "Al_S in WS₂", "note": "HSE06's gap is 2.36 eV.", "HSE06": -0.67, "screened hybrid": -0.77, "r²SCAN+rVV10": -0.76, "rev-vdW-DF2": -0.39}, {"member": "Al_Se in WSe₂", "note": "HSE06's gap is 2.08 eV.", "HSE06": -0.95, "screened hybrid": -1.06, "r²SCAN+rVV10": -1.05, "rev-vdW-DF2": -0.63}, {"member": "Al_Se in MoSe₂", "note": "HSE06's gap is 1.98 eV.", "HSE06": -0.87, "screened hybrid": -0.8, "r²SCAN+rVV10": -0.78, "rev-vdW-DF2": -0.73}, {"member": "Al_Te in MoTe₂", "note": "HSE06's gap is 1.57 eV.", "HSE06": -0.85, "screened hybrid": -0.78, "r²SCAN+rVV10": -0.79, "rev-vdW-DF2": -0.75}, {"member": "Al_N in h-BN", "note": "HSE06's gap is 5.67 eV. At the charge 0 the same atoms were 0.2 eV lower as another defect, in HSE06, which isn't counted.", "HSE06": -1.4, "screened hybrid": -1.12, "r²SCAN+rVV10": -1.63, "rev-vdW-DF2": -1.46}, {"member": "Al_Se in InSe", "note": "HSE06's gap is 2.27 eV. At the charge +1 the same atoms were 0.4 eV lower as another defect, in r²SCAN+rVV10's rough search, though against the neutral state the counted one then gained most of that in the main cell.", "HSE06": -0.36, "screened hybrid": -0.38, "r²SCAN+rVV10": -0.42, "rev-vdW-DF2": -0.34}, {"member": "Al_S in HfS₂", "note": "HSE06's gap is 2.18 eV. A carrier spreads over the cell, so this is a shallow, band-like level whose depth is mostly set by the cell's size, above all in the screened hybrid. In r²SCAN+rVV10 it moves by +0.10 eV from Γ to the zone's boundary.", "HSE06": 0.84, "screened hybrid": 0.86, "r²SCAN+rVV10": 0.58, "rev-vdW-DF2": 0.39}, {"member": "Al_S in ZrS₂", "note": "HSE06's gap is 2.05 eV. In r²SCAN+rVV10, rev-vdW-DF2 and r²SCAN+rVV10 with spin–orbit coupling a carrier spreads over the cell, unlike in HSE06. At the charge +1, r²SCAN+rVV10 has another shape or spin than HSE06, and rev-vdW-DF2 starts from that.", "HSE06": 0.76, "screened hybrid": 0.73, "r²SCAN+rVV10": 0.57, "rev-vdW-DF2": 0.37}, {"member": "Al_Se in HfSe₂", "note": "HSE06's gap is 1.36 eV. A carrier spreads over the cell, so this is a shallow, band-like level whose depth is mostly set by the cell's size, above all in the screened hybrid. In r²SCAN+rVV10 it moves by +0.02 eV from Γ to the zone's boundary.", "HSE06": 0.45, "screened hybrid": 0.46, "r²SCAN+rVV10": 0.29, "rev-vdW-DF2": 0.09}, {"member": "Al_Se in ZrSe₂", "note": "HSE06's gap is 1.21 eV. A carrier spreads over the cell, so this is a shallow, band-like level whose depth is mostly set by the cell's size, above all in the screened hybrid. In r²SCAN+rVV10 it moves by +0.03 eV from Γ to the zone's boundary.", "HSE06": 0.4, "screened hybrid": 0.39, "r²SCAN+rVV10": 0.26, "rev-vdW-DF2": 0.06}, {"member": "Al_Se in PtSe₂", "note": "HSE06's gap is 1.98 eV.", "HSE06": -0.68, "screened hybrid": -0.61, "r²SCAN+rVV10": -0.61, "rev-vdW-DF2": -0.57}, {"member": "Al_S in PtS₂", "note": "HSE06's gap is 2.69 eV. At the charge 0 the same atoms were 0.7 eV lower as another defect, in HSE06, which isn't counted.", "HSE06": -0.83, "screened hybrid": -0.8, "r²SCAN+rVV10": -0.78, "rev-vdW-DF2": -0.75}, {"member": "Al_S in SnS₂", "note": "Its atoms didn't stay as named."}, {"member": "Al_Se in SnSe₂", "note": "Its atoms didn't stay as named."}, {"member": "Al_Se in PdSe₂", "note": "HSE06's gap is 2.21 eV.", "HSE06": -1.06, "screened hybrid": -1.07, "r²SCAN+rVV10": -0.99, "rev-vdW-DF2": -0.89}, {"member": "Al_S in GaS", "note": "HSE06's gap is 3.24 eV.", "HSE06": -0.61, "screened hybrid": -0.62, "r²SCAN+rVV10": -0.65, "rev-vdW-DF2": -0.68}], "agreement": {"margin": 0.1, "all methods": {"on_each_member's_sign": {"agree": 13, "disagree": 0, "too_close_to_tell": 2}, "on_each_pair's_order": {"agree": 75, "disagree": 5, "too_close_to_tell": 25}}, "screened hybrid against HSE06": {"on_each_member's_sign": {"agree": 15, "disagree": 0}, "on_each_pair's_order": {"agree": 85, "disagree": 0, "too_close_to_tell": 20}, "mean_difference": 0.0227, "mean_absolute_difference_as_percent_of_the_mean_size": 8.0, "mean_absolute_difference_in_changes_between_members_as_percent_of_their_mean_size": 12.3}, "r²SCAN+rVV10 against HSE06": {"on_each_member's_sign": {"agree": 15, "disagree": 0}, "on_each_pair's_order": {"agree": 87, "disagree": 0, "too_close_to_tell": 18}, "mean_difference": -0.0573, "mean_absolute_difference_as_percent_of_the_mean_size": 14.7, "mean_absolute_difference_in_changes_between_members_as_percent_of_their_mean_size": 18.3}, "rev-vdW-DF2 against HSE06": {"on_each_member's_sign": {"agree": 13, "disagree": 0, "too_close_to_tell": 2}, "on_each_pair's_order": {"agree": 81, "disagree": 1, "too_close_to_tell": 23}, "mean_difference": -0.0247, "mean_absolute_difference_as_percent_of_the_mean_size": 25.9, "mean_absolute_difference_in_changes_between_members_as_percent_of_their_mean_size": 36.7}}}, {"quantity": "the (0/-1) level, in eV above the middle of each method's own gap", "methods_and_checks": ["Plane-wave DFT, of single defects or pairs in free-standing monolayers, in cells of 72 to 252 sites at Γ, with no spin–orbit coupling. Each charge's lowest shape and spin was searched for, and charged cells are corrected to a lone defect. HSE06, r²SCAN+rVV10 and rev-vdW-DF2 are relaxed on their own lattices. The screened hybrid, whose exact exchange follows the sheet's screening, is a single point on HSE06's structure. X_Y is X on a site of Y, v a vacancy, ad an adatom and i an interstitial. The levels missed their lab check, by about 15% of the gap against 12 that were measured on substrates, and ordered those no better than chance. HSE06's type of doping was right in 24 of 26 cases. No formation energy was checked against a measurement."], "members": [{"member": "Al_S in MoS₂", "note": "HSE06's gap is 2.22 eV.", "HSE06": 0.45, "screened hybrid": 0.58, "r²SCAN+rVV10": 0.47, "rev-vdW-DF2": 0.29}, {"member": "Al_S in WS₂", "note": "HSE06's gap is 2.36 eV.", "HSE06": 0.45, "screened hybrid": 0.46, "r²SCAN+rVV10": 0.42, "rev-vdW-DF2": 0.36}, {"member": "Al_Se in WSe₂", "note": "HSE06's gap is 2.08 eV.", "HSE06": 0.03, "screened hybrid": 0.14, "r²SCAN+rVV10": 0.1, "rev-vdW-DF2": -0.04}, {"member": "Al_Se in MoSe₂", "note": "HSE06's gap is 1.98 eV.", "HSE06": 0.05, "screened hybrid": 0.18, "r²SCAN+rVV10": 0.09, "rev-vdW-DF2": -0.07}, {"member": "Al_Te in MoTe₂", "note": "HSE06's gap is 1.57 eV.", "HSE06": -0.13, "screened hybrid": -0.07, "r²SCAN+rVV10": -0.07, "rev-vdW-DF2": -0.05}, {"member": "Al_N in h-BN", "note": "HSE06's gap is 5.67 eV. At the charge 0 the same atoms were 0.2 eV lower as another defect, in HSE06, which isn't counted.", "HSE06": 1.63, "screened hybrid": 1.69, "r²SCAN+rVV10": 1.17, "rev-vdW-DF2": 1.49}, {"member": "Al_Se in InSe", "note": "HSE06's gap is 2.27 eV.", "HSE06": 0.42, "screened hybrid": 0.43, "r²SCAN+rVV10": 0.37, "rev-vdW-DF2": 0.43}, {"member": "Al_S in HfS₂", "note": "HSE06's gap is 2.18 eV. A carrier spreads over the cell at one of the two charges, so this value depends on the cell's size. At the charge -1 the carrier is lower when spread over the cell in HSE06, where a higher state that holds it is counted.", "HSE06": 1.5, "screened hybrid": 1.29}, {"member": "Al_S in ZrS₂", "note": "No such level was found in or near the gap."}, {"member": "Al_Se in HfSe₂", "note": "HSE06's gap is 1.36 eV. A carrier spreads over the cell at one of the two charges, so this value depends on the cell's size. At the charge -1 the carrier is lower when spread over the cell in HSE06, where a higher state that holds it is counted.", "HSE06": 1.05, "screened hybrid": 0.9}, {"member": "Al_Se in ZrSe₂", "note": "No such level was found in or near the gap."}, {"member": "Al_Se in PtSe₂", "note": "HSE06's gap is 1.98 eV.", "HSE06": -0.04, "screened hybrid": 0.05, "r²SCAN+rVV10": 0.09, "rev-vdW-DF2": 0.17}, {"member": "Al_S in PtS₂", "note": "HSE06's gap is 2.69 eV. At the charge 0 the same atoms were 0.7 eV lower as another defect, in HSE06, which isn't counted.", "HSE06": -0.05, "screened hybrid": 0.01, "r²SCAN+rVV10": 0.08, "rev-vdW-DF2": 0.13}, {"member": "Al_S in SnS₂", "note": "HSE06's gap is 2.52 eV. At the charge -1, r²SCAN+rVV10 has another shape or spin than HSE06, and rev-vdW-DF2 starts from that. At the charge 0 the same atoms were 2.5 eV lower as another defect, in HSE06, which isn't counted. At the charge -1 the same atoms were 1.3 eV lower as another defect, in r²SCAN+rVV10's rough search, which isn't counted.", "HSE06": 1.05, "screened hybrid": 1.13, "r²SCAN+rVV10": 0.95}, {"member": "Al_Se in SnSe₂", "note": "HSE06's gap is 1.52 eV. At the charge 0 the same atoms were 1.2 eV lower as another defect, in HSE06, which isn't counted. At the charge -1 the same atoms were 0.8 eV lower as another defect, in r²SCAN+rVV10's rough search, which isn't counted.", "HSE06": 0.74, "screened hybrid": 0.77, "r²SCAN+rVV10": 0.72}, {"member": "Al_Se in PdSe₂", "note": "HSE06's gap is 2.21 eV.", "HSE06": -0.03, "screened hybrid": -0.02, "r²SCAN+rVV10": 0.02, "rev-vdW-DF2": 0.06}, {"member": "Al_S in GaS", "note": "HSE06's gap is 3.24 eV.", "HSE06": 0.31, "screened hybrid": 0.23, "r²SCAN+rVV10": 0.24, "rev-vdW-DF2": 0.25}], "agreement": {"margin": 0.1, "all methods": {"on_each_member's_sign": {"agree": 9, "disagree": 0, "too_close_to_tell": 6}, "on_each_pair's_order": {"agree": 82, "disagree": 5, "too_close_to_tell": 18}}, "screened hybrid against HSE06": {"on_each_member's_sign": {"agree": 9, "disagree": 0, "too_close_to_tell": 6}, "on_each_pair's_order": {"agree": 86, "disagree": 0, "too_close_to_tell": 19}, "mean_difference": 0.0227, "mean_absolute_difference_as_percent_of_the_mean_size": 15.4, "mean_absolute_difference_in_changes_between_members_as_percent_of_their_mean_size": 16.5}, "r²SCAN+rVV10 against HSE06": {"on_each_member's_sign": {"agree": 7, "disagree": 0, "too_close_to_tell": 6}, "on_each_pair's_order": {"agree": 62, "disagree": 0, "too_close_to_tell": 16}, "mean_difference": -0.0177, "mean_absolute_difference_as_percent_of_the_mean_size": 22.9, "mean_absolute_difference_in_changes_between_members_as_percent_of_their_mean_size": 26.6}, "rev-vdW-DF2 against HSE06": {"on_each_member's_sign": {"agree": 5, "disagree": 0, "too_close_to_tell": 6}, "on_each_pair's_order": {"agree": 35, "disagree": 0, "too_close_to_tell": 20}, "mean_difference": -0.00636, "mean_absolute_difference_as_percent_of_the_mean_size": 33.7, "mean_absolute_difference_in_changes_between_members_as_percent_of_their_mean_size": 31.1}}}]}